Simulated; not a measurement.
{"formula": "CaRu2SiAs", "space_group": "I4mm", "property": "Mössbauer parameters", "of": {"nucleus": "99Ru"}, "method": {"name": "r²SCAN", "program": "dft", "known_error": "In our tests its isomer shifts missed 11 measured ones by 0.06 mm/s on average, of a range of 1.9."}, "notes": ["The parameters are for atoms at rest. Velocities are for the γ ray of 89.4 keV. The coupling is eQVzz, for the excited level's tabulated quadrupole moment Q of +231 mb (Stone, IAEA, INDC(NDS)-0833, 2021).", "The isomer shift is against Ru metal, from the density at the nucleus by a straight line that is fitted to the measured shifts of 11 sites. Four of those are complex ions, which we calculated in salts of our own choice. We haven't compared this nucleus's calculated couplings with measured ones."], "values": {"sites": {"Ru": {"isomer_shift_mm_per_s": -0.45, "quadrupole_coupling_mm_per_s": 0.35, "Vzz_1e21_V_per_m2": 4.48, "asymmetry": 0.74, "Vzz_axis": "along c"}}}, "structure": {"cell": {"a": 4.177, "c": 9.927}, "sites": [["Ca", "2a", 0, 0, 0], ["Ru", "4b", 0, 0.5, 0.2475], ["Si", "2a", 0, 0, 0.6387], ["As", "2a", 0, 0, 0.3714]], "relaxed_in": "r²SCAN", "starting_structure": "a calculated one from the Open Quantum Materials Database"}, "ground_state": {"method": "r²SCAN", "program": "dft", "energy_above_hull_meV_per_atom": 8, "magnetic_order": "none"}, "notes_on_the_results": {"notes": ["By Löwdin's projections, Ru's d orbitals hold 7.58 electrons, and dxy + dx²−y² − (dxz + dyz)/2 − dz² is −0.21, with z along the axis of Vzz. These counts move charge from anions to cations, so they compare only between sites with like neighbours, and to about 0.03 electron. A positive imbalance makes Vzz more positive, but uneven p orbitals, which aren't counted, often outweigh it."]}, "run_times": {"this_property": ["r²SCAN single point with electric field gradients, 2 runs (5 atoms): 24 s (2,025 k-points) and 46 s (4,800 k-points) on 4 vCPUs (AMD EPYC).", "r²SCAN single point (5 atoms, 1,125 k-points): 18 s on 4 vCPUs (AMD EPYC).", "Together these used 5.9 vCPU-minutes."]}}